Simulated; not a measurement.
{"series": "A free film of a compound in the phase monoclinic (P2₁/c) with (011) faces, 8 layers of cations thick, at its crystal's own lattice, with 3 × (O replaced by NH) on each face of the cell", "what_changes": "the compound", "about": "These values are gathered from the members' own records, and the series may have further members that aren't given here. A pair of members is compared in the methods that have both. The methods disagree on it if two put it in opposite orders, each by more than any stated margin, and it's otherwise too close to tell if one is within that margin. Signs are counted likewise. A percentage is null where the mean size is within the margin. Agreement between methods doesn't show that they're right.", "quantities": [{"quantity": "the mean surface energy of its two faces, against free NH3 and H2O at 0 K, in J/m²", "methods_and_checks": ["Single points, in VASP unless another code is named, on r²SCAN+rVV10 structures that the learned potential PET-MAD searched, at 0 K with static nuclei. One-shot HSE06 is HSE06's energy and levels on r²SCAN+rVV10's orbitals, without self-consistency. It hasn't been checked against measurements. A search with twice the effort, from another seed, found a lower form, by over 0.02 J/m², in 3 of 34 films with an ending or moved ions that keep their phase. The largest gain was 0.09 J/m², or 8% of their mean surface energy. The records give the forms so found, but a film with no such start may have missed as much."], "members": [{"member": "HfO2", "r²SCAN+rVV10": 3.178, "r²SCAN": 2.99, "PBEsol": 2.719, "LDA": 2.915, "one-shot HSE06": 2.743, "HSE06": 2.737}, {"member": "ZrO2", "r²SCAN+rVV10": 3.046, "r²SCAN": 2.874, "PBEsol": 2.633, "LDA": 2.831, "one-shot HSE06": 2.667, "HSE06": 2.67}, {"member": "Hf0.5Zr0.5O2", "r²SCAN+rVV10": 3.111, "r²SCAN": 2.931, "PBEsol": 2.676, "LDA": 2.874, "one-shot HSE06": 2.704, "HSE06": 2.702}], "agreement": {"margin": 0.02, "all methods": {"on_each_member's_sign": {"agree": 3, "disagree": 0}, "on_each_pair's_order": {"agree": 3, "disagree": 0}}, "r²SCAN against r²SCAN+rVV10": {"on_each_member's_sign": {"agree": 3, "disagree": 0}, "on_each_pair's_order": {"agree": 3, "disagree": 0}, "mean_difference": -0.18, "mean_absolute_difference_as_percent_of_the_mean_size": 5.8, "mean_absolute_difference_in_changes_between_members_as_percent_of_their_mean_size": 12.1}, "PBEsol against r²SCAN+rVV10": {"on_each_member's_sign": {"agree": 3, "disagree": 0}, "on_each_pair's_order": {"agree": 3, "disagree": 0}, "mean_difference": -0.436, "mean_absolute_difference_as_percent_of_the_mean_size": 14.0, "mean_absolute_difference_in_changes_between_members_as_percent_of_their_mean_size": 34.8}, "LDA against r²SCAN+rVV10": {"on_each_member's_sign": {"agree": 3, "disagree": 0}, "on_each_pair's_order": {"agree": 3, "disagree": 0}, "mean_difference": -0.238, "mean_absolute_difference_as_percent_of_the_mean_size": 7.7, "mean_absolute_difference_in_changes_between_members_as_percent_of_their_mean_size": 36.4}, "one-shot HSE06 against r²SCAN+rVV10": {"on_each_member's_sign": {"agree": 3, "disagree": 0}, "on_each_pair's_order": {"agree": 3, "disagree": 0}, "mean_difference": -0.407, "mean_absolute_difference_as_percent_of_the_mean_size": 13.1, "mean_absolute_difference_in_changes_between_members_as_percent_of_their_mean_size": 42.4}, "HSE06 against r²SCAN+rVV10": {"on_each_member's_sign": {"agree": 3, "disagree": 0}, "on_each_pair's_order": {"agree": 3, "disagree": 0}, "mean_difference": -0.409, "mean_absolute_difference_as_percent_of_the_mean_size": 13.1, "mean_absolute_difference_in_changes_between_members_as_percent_of_their_mean_size": 49.2}}}, {"quantity": "the film's energy over the compound's usual crystal, against free NH3 and H2O at 0 K, in meV per cation", "methods_and_checks": ["Single points, in VASP unless another code is named, on r²SCAN+rVV10 structures that the learned potential PET-MAD searched, at 0 K with static nuclei. One-shot HSE06 is HSE06's energy and levels on r²SCAN+rVV10's orbitals, without self-consistency. It hasn't been checked against measurements. A search with twice the effort, from another seed, found a lower form, by over 0.02 J/m², in 3 of 34 films with an ending or moved ions that keep their phase. The largest gain was 0.09 J/m², or 8% of their mean surface energy. The records give the forms so found, but a film with no such start may have missed as much."], "members": [{"member": "HfO2", "r²SCAN+rVV10": 924.3, "r²SCAN": 869.6, "PBEsol": 790.7, "LDA": 847.8, "one-shot HSE06": 797.6, "HSE06": 795.8}, {"member": "ZrO2", "r²SCAN+rVV10": 901.6, "r²SCAN": 850.6, "PBEsol": 779.3, "LDA": 837.7, "one-shot HSE06": 789.2, "HSE06": 790.1}, {"member": "Hf0.5Zr0.5O2", "r²SCAN+rVV10": 912.5, "r²SCAN": 859.5, "PBEsol": 784.8, "LDA": 842.8, "one-shot HSE06": 793.0, "HSE06": 792.6}], "agreement": {"margin": 3.0, "all methods": {"on_each_member's_sign": {"agree": 3, "disagree": 0}, "on_each_pair's_order": {"agree": 2, "disagree": 0, "too_close_to_tell": 1}}, "r²SCAN against r²SCAN+rVV10": {"on_each_member's_sign": {"agree": 3, "disagree": 0}, "on_each_pair's_order": {"agree": 3, "disagree": 0}, "mean_difference": -52.9, "mean_absolute_difference_as_percent_of_the_mean_size": 5.8, "mean_absolute_difference_in_changes_between_members_as_percent_of_their_mean_size": 16.3}, "PBEsol against r²SCAN+rVV10": {"on_each_member's_sign": {"agree": 3, "disagree": 0}, "on_each_pair's_order": {"agree": 3, "disagree": 0}, "mean_difference": -128.0, "mean_absolute_difference_as_percent_of_the_mean_size": 14.0, "mean_absolute_difference_in_changes_between_members_as_percent_of_their_mean_size": 49.8}, "LDA against r²SCAN+rVV10": {"on_each_member's_sign": {"agree": 3, "disagree": 0}, "on_each_pair's_order": {"agree": 3, "disagree": 0}, "mean_difference": -70.0, "mean_absolute_difference_as_percent_of_the_mean_size": 7.7, "mean_absolute_difference_in_changes_between_members_as_percent_of_their_mean_size": 55.5}, "one-shot HSE06 against r²SCAN+rVV10": {"on_each_member's_sign": {"agree": 3, "disagree": 0}, "on_each_pair's_order": {"agree": 3, "disagree": 0}, "mean_difference": -120.0, "mean_absolute_difference_as_percent_of_the_mean_size": 13.1, "mean_absolute_difference_in_changes_between_members_as_percent_of_their_mean_size": 63.0}, "HSE06 against r²SCAN+rVV10": {"on_each_member's_sign": {"agree": 3, "disagree": 0}, "on_each_pair's_order": {"agree": 2, "disagree": 0, "too_close_to_tell": 1}, "mean_difference": -120.0, "mean_absolute_difference_as_percent_of_the_mean_size": 13.1, "mean_absolute_difference_in_changes_between_members_as_percent_of_their_mean_size": 74.9}}}, {"quantity": "the film's gap, in eV", "methods_and_checks": ["Single points, in VASP unless another code is named, on r²SCAN+rVV10 structures that the learned potential PET-MAD searched, at 0 K with static nuclei. One-shot HSE06 is HSE06's energy and levels on r²SCAN+rVV10's orbitals, without self-consistency. The crystals' ionisation energies in HSE06, one-shot or self-consistent, against 9 from photoemission on oxides and GaN: 7% off on average (our mark is 10%), and 3 are too large in size; the changes between them are 71% off (mark 50%), and 24 of 27 go the right way. This missed our marks. A search with twice the effort, from another seed, found a lower form, by over 0.02 J/m², in 3 of 34 films with an ending or moved ions that keep their phase. The largest gain was 0.09 J/m², or 8% of their mean surface energy. The records give the forms so found, but a film with no such start may have missed as much. With hydrogen on the faces, the levels depend on which of several nearly tied arrangements is lowest. In 33 of our first 94 watered films with several forms, those within 0.1 eV of each other differed by over 0.5 eV in the vacuum's step, and by up to 1.9 eV, or 30% of an ionisation energy. One-shot gaps are wider than self-consistent ones by 10% in TiO2, 32% in CeO2, and within 5% of them in our other compounds that had both."], "members": [{"member": "HfO2", "r²SCAN+rVV10": 4.01, "one-shot HSE06": 4.8, "HSE06": 4.7}, {"member": "ZrO2", "r²SCAN+rVV10": 3.71, "one-shot HSE06": 4.72, "HSE06": 4.65}, {"member": "Hf0.5Zr0.5O2", "r²SCAN+rVV10": 3.76, "one-shot HSE06": 4.77, "HSE06": 4.67}], "agreement": {"margin": 0.05, "all methods": {"on_each_member's_sign": {"agree": 3, "disagree": 0}, "on_each_pair's_order": {"agree": 0, "disagree": 0, "too_close_to_tell": 3}}, "one-shot HSE06 against r²SCAN+rVV10": {"on_each_member's_sign": {"agree": 3, "disagree": 0}, "on_each_pair's_order": {"agree": 1, "disagree": 0, "too_close_to_tell": 2}, "mean_difference": 0.937, "mean_absolute_difference_as_percent_of_the_mean_size": 24.5, "mean_absolute_difference_in_changes_between_members_as_percent_of_their_mean_size": 73.3}, "HSE06 against r²SCAN+rVV10": {"on_each_member's_sign": {"agree": 3, "disagree": 0}, "on_each_pair's_order": {"agree": 0, "disagree": 0, "too_close_to_tell": 3}, "mean_difference": 0.847, "mean_absolute_difference_as_percent_of_the_mean_size": 22.1, "mean_absolute_difference_in_changes_between_members_as_percent_of_their_mean_size": 83.3}}}, {"quantity": "the crystal's ionisation energy through the film's faces, as their mean, in eV", "methods_and_checks": ["Single points, in VASP unless another code is named, on r²SCAN+rVV10 structures that the learned potential PET-MAD searched, at 0 K with static nuclei. One-shot HSE06 is HSE06's energy and levels on r²SCAN+rVV10's orbitals, without self-consistency. The crystals' ionisation energies in HSE06, one-shot or self-consistent, against 9 from photoemission on oxides and GaN: 7% off on average (our mark is 10%), and 3 are too large in size; the changes between them are 71% off (mark 50%), and 24 of 27 go the right way. This missed our marks. A search with twice the effort, from another seed, found a lower form, by over 0.02 J/m², in 3 of 34 films with an ending or moved ions that keep their phase. The largest gain was 0.09 J/m², or 8% of their mean surface energy. The records give the forms so found, but a film with no such start may have missed as much. With hydrogen on the faces, the levels depend on which of several nearly tied arrangements is lowest. In 33 of our first 94 watered films with several forms, those within 0.1 eV of each other differed by over 0.5 eV in the vacuum's step, and by up to 1.9 eV, or 30% of an ionisation energy. One-shot gaps are wider than self-consistent ones by 10% in TiO2, 32% in CeO2, and within 5% of them in our other compounds that had both."], "members": [{"member": "HfO2", "r²SCAN+rVV10": 5.61, "one-shot HSE06": 6.34, "HSE06": 6.2}, {"member": "ZrO2", "r²SCAN+rVV10": 5.66, "one-shot HSE06": 6.39, "HSE06": 6.25}, {"member": "Hf0.5Zr0.5O2", "r²SCAN+rVV10": 5.63, "one-shot HSE06": 6.36, "HSE06": 6.22}], "agreement": {"margin": 0.05, "all methods": {"on_each_member's_sign": {"agree": 3, "disagree": 0}, "on_each_pair's_order": {"agree": 0, "disagree": 0, "too_close_to_tell": 3}}, "one-shot HSE06 against r²SCAN+rVV10": {"on_each_member's_sign": {"agree": 3, "disagree": 0}, "on_each_pair's_order": {"agree": 0, "disagree": 0, "too_close_to_tell": 3}, "mean_difference": 0.73, "mean_absolute_difference_as_percent_of_the_mean_size": 13.0, "mean_absolute_difference_in_changes_between_members_as_percent_of_their_mean_size": null}, "HSE06 against r²SCAN+rVV10": {"on_each_member's_sign": {"agree": 3, "disagree": 0}, "on_each_pair's_order": {"agree": 0, "disagree": 0, "too_close_to_tell": 3}, "mean_difference": 0.59, "mean_absolute_difference_as_percent_of_the_mean_size": 10.5, "mean_absolute_difference_in_changes_between_members_as_percent_of_their_mean_size": null}}}, {"quantity": "the energy of the change from the bare film, against free NH3 and H2O at 0 K, in eV for each (O replaced by NH)", "methods_and_checks": ["Single points, in VASP unless another code is named, on r²SCAN+rVV10 structures that the learned potential PET-MAD searched, at 0 K with static nuclei. One-shot HSE06 is HSE06's energy and levels on r²SCAN+rVV10's orbitals, without self-consistency. It hasn't been checked against measurements. A search with twice the effort, from another seed, found a lower form, by over 0.02 J/m², in 3 of 34 films with an ending or moved ions that keep their phase. The largest gain was 0.09 J/m², or 8% of their mean surface energy. The records give the forms so found, but a film with no such start may have missed as much."], "members": [{"member": "HfO2", "r²SCAN+rVV10": 0.926, "r²SCAN": 0.96, "PBEsol": 0.841, "LDA": 0.84, "one-shot HSE06": 0.875, "HSE06": 0.874}, {"member": "ZrO2", "r²SCAN+rVV10": 0.982, "r²SCAN": 1.014, "PBEsol": 0.902, "LDA": 0.901, "one-shot HSE06": 0.932, "HSE06": 0.934}, {"member": "Hf0.5Zr0.5O2", "r²SCAN+rVV10": 0.956, "r²SCAN": 0.989, "PBEsol": 0.874, "LDA": 0.873, "one-shot HSE06": 0.905, "HSE06": 0.906}], "agreement": {"margin": 0.03, "all methods": {"on_each_member's_sign": {"agree": 3, "disagree": 0}, "on_each_pair's_order": {"agree": 1, "disagree": 0, "too_close_to_tell": 2}}, "r²SCAN against r²SCAN+rVV10": {"on_each_member's_sign": {"agree": 3, "disagree": 0}, "on_each_pair's_order": {"agree": 1, "disagree": 0, "too_close_to_tell": 2}, "mean_difference": 0.033, "mean_absolute_difference_as_percent_of_the_mean_size": 3.5, "mean_absolute_difference_in_changes_between_members_as_percent_of_their_mean_size": 3.6}, "PBEsol against r²SCAN+rVV10": {"on_each_member's_sign": {"agree": 3, "disagree": 0}, "on_each_pair's_order": {"agree": 1, "disagree": 0, "too_close_to_tell": 2}, "mean_difference": -0.0823, "mean_absolute_difference_as_percent_of_the_mean_size": 8.6, "mean_absolute_difference_in_changes_between_members_as_percent_of_their_mean_size": 8.9}, "LDA against r²SCAN+rVV10": {"on_each_member's_sign": {"agree": 3, "disagree": 0}, "on_each_pair's_order": {"agree": 1, "disagree": 0, "too_close_to_tell": 2}, "mean_difference": -0.0833, "mean_absolute_difference_as_percent_of_the_mean_size": 8.7, "mean_absolute_difference_in_changes_between_members_as_percent_of_their_mean_size": 8.9}, "one-shot HSE06 against r²SCAN+rVV10": {"on_each_member's_sign": {"agree": 3, "disagree": 0}, "on_each_pair's_order": {"agree": 1, "disagree": 0, "too_close_to_tell": 2}, "mean_difference": -0.0507, "mean_absolute_difference_as_percent_of_the_mean_size": 5.3, "mean_absolute_difference_in_changes_between_members_as_percent_of_their_mean_size": 1.8}, "HSE06 against r²SCAN+rVV10": {"on_each_member's_sign": {"agree": 3, "disagree": 0}, "on_each_pair's_order": {"agree": 1, "disagree": 0, "too_close_to_tell": 2}, "mean_difference": -0.05, "mean_absolute_difference_as_percent_of_the_mean_size": 5.2, "mean_absolute_difference_in_changes_between_members_as_percent_of_their_mean_size": 7.1}}}, {"quantity": "the mean surface stress, in N/m", "methods_and_checks": ["Single points, in VASP unless another code is named, on r²SCAN+rVV10 structures that the learned potential PET-MAD searched, at 0 K with static nuclei. One-shot HSE06 is HSE06's energy and levels on r²SCAN+rVV10's orbitals, without self-consistency. It hasn't been checked against measurements. A search with twice the effort, from another seed, found a lower form, by over 0.02 J/m², in 3 of 34 films with an ending or moved ions that keep their phase. The largest gain was 0.09 J/m², or 8% of their mean surface energy. The records give the forms so found, but a film with no such start may have missed as much."], "members": [{"member": "HfO2", "r²SCAN+rVV10": -0.11}, {"member": "ZrO2", "r²SCAN+rVV10": -0.31}, {"member": "Hf0.5Zr0.5O2", "r²SCAN+rVV10": -0.21}]}]}